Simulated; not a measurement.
{"formula": "VCoNiZn", "space_group": "P4mm", "property": "plasma frequency and Fermi velocity", "method": {"name": "r²SCAN", "program": "The DFT code and BoltzTraP2 26.3.1", "known_error": "In our tests on 28 metals, its plasma frequencies missed the measured ones by 13% in the median and were mostly too high, most of all in the magnets Fe and FeSn, at 1.7 and 2.6 times the measured."}, "notes": ["BoltzTraP2 interpolated the bands from 369 irreducible k-points. The sums over the Fermi surface are at 300 K, without spin–orbit coupling. The plasma frequency is Drude's, unscreened. All electrons are taken to have one mean free path λ, which isn't calculated. Correlations that make electrons heavier are left out.", "These are the figures of the magnetic order that is given, and can change much with that order.", "The remaining notes are on the crystal's structure and ground state.", "r²SCAN puts the magnetic metals Cr, Fe and Co too low in energy beside many of their compounds, so one that has been made can seem unstable, most of all where that element is among its competing phases.", "r²SCAN can give a metal moments that are too large, or that the real one lacks, and can choose the wrong order."], "caution": "The crystal's structure or ground state is in some doubt; see the notes after the results.", "values": {"plasma_frequency_eV": 3.84, "rms_fermi_velocity_1e5_m_per_s": 3.09, "resistivity_times_mean_free_path_1e-16_ohm_m2": 12.1, "lowest_plasma_frequency_eV": 3.55, "highest_plasma_frequency_eV": 3.98, "resistivity_times_mean_free_path_along_best_axis_1e-16_ohm_m2": 10.2, "resistivity_times_mean_free_path_along_worst_axis_1e-16_ohm_m2": 19.2, "spin_polarisation_of_current_percent": 34}, "structure": {"cell": {"a": 2.883, "c": 5.701}, "sites": [["V", "1a", 0, 0, 0], ["Co", "1b", 0.5, 0.5, 0.2346], ["Ni", "1b", 0.5, 0.5, 0.7523], ["Zn", "1a", 0, 0, 0.4955]], "relaxed_in": "r²SCAN", "starting_structure": "a calculated one from the Alexandria database"}, "ground_state": {"method": "r²SCAN", "program": "dft", "energy_above_hull_meV_per_atom": 54, "magnetic_order": "ferromagnetic"}, "notes_on_the_results": {"notes": ["The plasma frequency is 3.98 eV in the ab plane and 3.55 along c, with a root mean square of 3.84.", "The resistivity times λ is 10.2 × 10⁻¹⁶ Ω m² in the ab plane and 19.2 along c, with a harmonic mean of 12.1.", "The mean plasma frequency is 3.14 eV for the majority spin and 2.21 eV for the minority spin, which add in squares. In these sums the two spins have 0.53 and 0.17 states per eV and atom, with root-mean-square velocities of 2.90 and 3.64 × 10⁵ m/s. With one relaxation time, the current's spin polarisation is 34%, in favour of the majority spin.", "The remaining notes are on the crystal's structure and ground state.", "The crystal's relaxation moved far from the starting structure."]}, "run_times": {"this_property": ["r²SCAN single point with band energies, 3 runs (4 atoms, 4,410 k-points, spin-polarised): from 19 s (bands at 320 k-points) to 20 s (bands at 369 k-points) on 16 vCPUs (AMD EPYC), summing to 59 s.", "BoltzTraP2, band interpolation and Boltzmann transport, 2 runs (4 atoms, 7 bands): 10 s (160 irreducible k-points) and 11 s (369 irreducible k-points) on 4 vCPUs (AMD EPYC).", "Together these used 17 vCPU-minutes."]}}